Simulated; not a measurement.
{"formula": "Hf2V3Ge", "space_group": "P6_3/mmc", "property": "electric field gradients and quadrupole couplings", "method": {"name": "r²SCAN", "program": "dft", "known_error": "In our tests on 74 crystals, none a known magnet or with a U, 83 quadrupole couplings lay typically 10% from the measured ones, but small ones can be far off, and in four salts with nearly degenerate d orbitals Fe's Mössbauer splittings were mostly 1.6 to 3 times too large."}, "notes": ["The gradients are for atoms at rest. Vzz is the tensor's principal value of largest size. A coupling is the size of eQVzz/h, for the isotope's tabulated quadrupole moment Q (Stone, IAEA, INDC(NDS)-0833, 2021).", "Spin–orbit coupling is left out, which can move the gradients at and beside Hf. In our tests it moved some heavy elements' by next to nothing, and Bi's in Bi₂Se₃ by over half.", "The remaining notes are on the crystal's structure and ground state.", "r²SCAN can give a metal moments that are too large, or that the real one lacks, and can choose the wrong order."], "caution": "Some of these results are doubtful; see the notes after them.", "structure": {"cell": {"a": 5.242, "c": 8.459}, "sites": [["Hf", "4f", "1/3", "2/3", 0.058], ["V", "6h", 0.8234, 0.6468, 0.25], ["Ge", "2a", 0, 0, 0]], "relaxed_in": "r²SCAN", "starting_structure": "a calculated one from the Materials Project"}, "values": {"sites": {"Hf": {"Vzz_1e21_V_per_m2": -14.5, "asymmetry": 0.07, "isotope": "177Hf", "quadrupole_coupling_size_MHz": 1181, "highest_NQR_line_MHz": 253}, "V": {"Vzz_1e21_V_per_m2": -3.63, "asymmetry": 0.45, "Vzz_axis": "at right angles to c", "isotope": "51V", "quadrupole_coupling_size_MHz": 4.57, "highest_NQR_line_MHz": 0.959}, "Ge": {"Vzz_1e21_V_per_m2": -8.14, "asymmetry": 0.07, "isotope": "73Ge", "quadrupole_coupling_size_MHz": 38.6, "highest_NQR_line_MHz": 6.43}}}, "ground_state": {"method": "r²SCAN", "program": "dft", "energy_above_hull_meV_per_atom": 41, "magnetic_order": "ferrimagnetic"}, "notes_on_the_results": {"notes": ["By Löwdin's projections, V's d orbitals hold 3.94 electrons, and dxy + dx²−y² − (dxz + dyz)/2 − dz² is −0.16, with z along the axis of Vzz. These counts move charge from anions to cations, so they compare only between sites with like neighbours, and to about 0.03 electron. A positive imbalance makes Vzz more positive, but uneven p orbitals, which aren't counted, often outweigh it.", "At Hf and Ge, a coarser mesh of k-points may change the gradient by up to a quarter, or by 0.04 × 10²¹ V/m² where it is small.", "The gradients are those of the magnetic state, whose order, uneven filling of the orbitals or slight distortion can give a site a gradient or an asymmetry that the structure's symmetry forbids. Where it makes a site's atoms differ, the largest is given. Vzz runs from −3.63 to −3.16 at V. An NQR line leaves out the hyperfine field of that order, which would split it.", "The remaining notes are on the crystal's structure and ground state.", "In its magnetic order, a distortion strains the crystal by up to 0.4% and shifts atoms by up to 0.03 Å, which is averaged out in the structure that is given."]}, "run_times": {"this_property": ["r²SCAN single point with electric field gradients, 2 runs (12 atoms, spin-polarised): 69 s (500 k-points) and 1.8 min (1,008 k-points) on 16 vCPUs (AMD EPYC).", "r²SCAN single point (12 atoms, 500 k-points, spin-polarised): 62 s on 16 vCPUs (AMD EPYC).", "Together these used 64 vCPU-minutes."]}}